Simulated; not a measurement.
{"formula": "Ag2CrO4", "space_group": "Pnma", "property": "lattice thermal conductivity", "of": {"temperature_K": 300}, "method": {"name": "the phonons' Boltzmann equation with three-phonon, four-phonon and isotope scattering, and wave-like tunnelling between branches, on forces from r²SCAN", "program": "The DFT code, phono3py 4.13 and FourPhonon 1.3, with our own scripts for the force constants", "known_error": "In our tests near 300 K, some in PBEsol, crystals that were too anharmonic for this method or had imaginary modes came out at 0.3 to 4 times the measured value."}, "notes": ["An element's sites are numbered in the order in which the structure lists them.", "Wavevectors q are in the reciprocal axes of the conventional cell.", "The remaining notes are on the crystal's structure and ground state.", "The gap in r²SCAN is typically 20 to 30% too narrow, by our tests."], "caution": "Some of these results are doubtful; see the notes after them.", "structure": {"cell": {"a": 10.028, "b": 6.942, "c": 5.51}, "sites": [["Ag", "4a", 0, 0, 0], ["Ag", "4c", 0.1355, 0.25, 0.5086], ["Cr", "4c", 0.3176, 0.25, 0.0223], ["O", "4c", 0.1534, 0.25, 0.0782], ["O", "4c", 0.3496, 0.25, 0.729], ["O", "8d", 0.1152, 0.5566, 0.6482]], "relaxed_in": "r²SCAN", "starting_structure": "a measured one from the Crystallography Open Database"}, "values": {"conductivity_W_per_m_K": null}, "ground_state": {"method": "r²SCAN", "program": "dft", "energy_above_hull_meV_per_atom": 0, "magnetic_order": "none"}, "notes_on_the_results": {"notes": ["The conductivity isn't settled, since at 300 K the calculated widths of its phonons are on average 15.5% of their frequencies, counting none as over 100%, and we trust this perturbation theory only up to 8%. Without four-phonon scattering, whose calculated rates are unsure once they are so high, the mean width would be 9.9%. The fitted force constants give no imaginary phonon.", "The solution itself came to 0.74 W/(m K), as a mean over directions. That and the figures below may be far off, and count as no values. In our tests, crystals that were too anharmonic mostly came out at 0.4 to 0.9 times their measured conductivities, but CuI at 4 times. The force constants were fitted to the forces in 50 randomly displaced supercells, with Born charges found by perturbation theory with r²SCAN.", "By direction, the solution came to 0.73 W/(m K) along a, 0.91 along b and 0.56 along c.", "The heat capacity is 2.41 MJ/(m³ K). In displacements as large as classical thermal motion's, the cubic forces are 18% of the harmonic ones. The strongest bonds set that figure, which says little of a loosely held atom. Over all the modes, most of which carry little heat, the phonons' widths are on average 15.5% of their frequencies, and would be 9.9% without four-phonon scattering. Four-phonon collisions make 32% of the scattering of those that carry the heat.", "Half of the heat is carried by phonons below 65 cm⁻¹, and nine tenths below 230, in a spectrum that reaches 908 and whose widest gap runs from 412 to 799. Half is carried by free paths of over 0.61 nm, in modes that hold 6.5% of the heat capacity. Half is carried by phonons that are faster than 1.3 km/s, and half by those that live longer than 0.50 ps. These medians follow whichever modes still carry the heat, so more scattering can raise them.", "By frequency, in steps of 50 cm⁻¹ from zero, the shares of the heat are 36, 30, 17, 4, 4, 0, 2 and 3%, with 4% above 400. By branch, counted from the lowest at each wavevector, the first 6 carry 7, 8, 8, 6, 1 and 1%, and the other 78 together 68%.", "These are the 8 modes with the largest shares of the heat on this mesh of 175 wavevectors, each with its number of equivalent wavevectors, its frequency, speed and lifetime, and their joint share: branch 4 at q = (1/5, 0, 0), ×2, 25 cm⁻¹, 3.3 km/s, 4.7 ps, 3.8%; branch 3 at q = (1/5, 0, 1/7), ×4, 16 cm⁻¹, 1.4 km/s, 6.9 ps, 2.2%; branch 3 at q = (1/5, 0, 0), ×2, 11 cm⁻¹, 1.6 km/s, 11 ps, 2.0%; branch 2 at q = (1/5, 1/5, 0), ×4, 19 cm⁻¹, 1.5 km/s, 4.0 ps, 1.6%; branch 2 at q = (0, 1/5, 1/7), ×4, 21 cm⁻¹, 1.4 km/s, 4.2 ps, 1.5%; branch 4 at q = (0, 0, 1/7), ×2, 30 cm⁻¹, 3.2 km/s, 1.3 ps, 1.4%; branch 3 at q = (0, 0, 1/7), ×2, 14 cm⁻¹, 1.6 km/s, 4.7 ps, 1.3%; branch 1 at q = (1/5, 1/5, 1/7), ×8, 19 cm⁻¹, 1.2 km/s, 2.8 ps, 1.3%. The modes nearest Γ also stand for the longer waves that the mesh misses, so their shares, and those of the lowest frequencies, depend on the mesh. The four-phonon rates are sampled at random, so the lifetime and share of a mode that is scattered mostly that way can be far off.", "It would be 17% higher without four-phonon scattering, the same with one isotope of each element, and the same by relaxation times, which treat every collision as resisting the flow. Tunnelling between modes gives 69% of it, or 0.51 W/(m K), which is left out of the shares of the heat above. Our own correction for the longest sound waves, which phono3py's mesh samples poorly, gives 2% of the conductivity. In grains of 100 nm, whose walls scatter every phonon, it is 0.73 W/(m K), or 99% as much. Of the heat in those grains, tunnelling aside, half is carried below 66 cm⁻¹ and nine tenths below 231, and the lowest three branches carry 23%. With the bulk crystal's tunnelling, the conductivity within such a grain is 0.72 W/(m K) along a, 0.91 along b and 0.56 along c. Tunnelling isn't calculated again for the mean values without four-phonon scattering, with one isotope of each element and in grains, but is held at 0.51 W/(m K).", "By the fitted force constants, the lowest optical mode at Γ is 10 cm⁻¹, moving the atoms mostly along b, with 53% of its kinetic energy on Ag (53% on Ag2), 28% on O (19% on O3) and 19% on Cr; and the lowest mode of the waves that double the cell, at q = (1/2, 0, 0), is 10 cm⁻¹, moving the atoms mostly along b, with 58% of its kinetic energy on Ag (45% on Ag2 and 13% on Ag1), 24% on O (15% on O3) and 18% on Cr. Under 40 cm⁻¹ the fit can be off by tens of cm⁻¹, and can hide a weak instability.", "At 300 K its phonons are strongly damped. Heat then also shifts their frequencies, which is left out, and can change the value by a third or more. The widths and the four-phonon share may be too high, and the conductivity too low, since the crystal has stiff bonds, with phonons up to 908 cm⁻¹, and where such bonds swing, as in a molecular ion, this method can overstate four-phonon scattering.", "In its harmonic spectrum, by frozen waves, a mode at Γ or on the zone's boundary is too soft, beside the calculation's noise, to be sure of its frequency or that it's real."]}, "run_times": {"this_property": ["Drawing of randomly displaced supercells: 2 s on 4 vCPUs (AMD EPYC).", "r²SCAN single point, 54 runs: from 22 s (112 atoms, 3 k-points) to 2.2 min (140 atoms, 12 k-points) on 16 vCPUs (AMD EPYC), summing to 46 min.", "r²SCAN DFPT permittivity and Born charges with their ground state (28 atoms, 54 k-points, further k-points of its own for the field's response): 85 s on 16 vCPUs (AMD EPYC).", "phono3py and FourPhonon, phonon Boltzmann transport with three-phonon scattering and randomly sampled four-phonon processes, after a fit of force constants to given forces (28 atoms, 175 three-phonon q-points): 6.2 min on 16 vCPUs (AMD EPYC).", "Together these used 14 vCPU-hours."]}}